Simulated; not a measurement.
{"formula": "AlF3", "space_group": "R-3c", "property": "point defect", "of": {"defect": "Si on Al's site"}, "method": {"name": "r²SCAN supercell at one k-point, searched from several starting structures in PBEsol, relaxed in VASP, given its energies by single points in our DFT code, corrected for its size, and set against HSE06's band edges, with VASP's changes of energy in a larger supercell of 152 atoms", "program": "VASP 6.6.1 for the supercells' structures, with our DFT code for their energies, our DFT code for the band edges and the permittivity, and pydefect 0.10.1 for the correction", "known_error": "Twenty donors' levels were 0.15 eV from measured ones on average, but the seven deeper than 0.1 eV were 0.4 off and the worst 1.4; formation energies were 0.5 eV off for Schottky and Frenkel pairs, nearly all in halides, and a like calculation of neutral oxygen vacancies was 0.8 eV off; those tests had no larger supercell. All those tests but the oxygen vacancies' had VASP's energies for the supercells, and not our DFT code's. The cells weren't relaxed again in our DFT code, which would usually change the energies only slightly."}, "notes": ["Charges from +1 to −1 were calculated, in a supercell of 64 atoms whose images lie 9.8 Å apart. There, at one mean-value k-point, away from Γ, VASP relaxed ten defect structures with PBEsol, and then, with r²SCAN, the best at each charge that the defect held. A relaxation stops, often at its first step in the second functional, once it is predicted to gain under 4 meV more in the first or 8 meV in the second, and that gain is counted. One that runs out of steps may have up to 50 meV left. The size correction (after Kumagai and Oba) uses a static permittivity of 4.7 to 4.9 by axis.", "The remaining notes are on the crystal's structure and ground state.", "The gap of a halide in r²SCAN is typically 25 to 35% too narrow, by our tests."], "caution": "Some of these results are doubtful; see the notes after them.", "structure": {"cell": {"a": 4.884, "c": 12.482}, "sites": [["Al", "6b", 0, 0, 0], ["F", "18e", 0.4136, 0, 0.25]], "relaxed_in": "r²SCAN", "starting_structure": "a measured one from the Crystallography Open Database"}, "values": {"host_band_gap_eV": 10.51, "stable_charges": [1, -1], "transition_levels": [{"charges": "+1/-1", "above_valence_band_eV": 8.82, "below_conduction_band_eV": 1.69}], "formation_energy_with_fermi_level_at_valence_band_top_eV": {"+1": -5.57, "0": 3.94, "-1": 12.08}, "formation_energy_with_fermi_level_in_mid_gap_eV": -0.31, "growth_for_these_energies": {"favours_the_defect": "most", "chemical_potentials_from_elements_at_0_K_eV": {"Si": 0.0, "Al": -2.8}, "in_equilibrium_with": ["elemental Si", "solid SiF₄ from the Materials Project"]}}, "ground_state": {"method": "r²SCAN", "program": "our DFT code", "energy_above_hull_meV_per_atom": 0, "magnetic_order": "none"}, "notes_on_the_results": {"notes": ["Aligned by the mean electrostatic potential, HSE06's valence-band top lies 1.17 eV below r²SCAN's, and its conduction-band bottom 0.26 eV above r²SCAN's, whose gap is 9.08 eV with the supercell's settings. Unless it is said below, a deep level stays put while those edges move, so its depth changes by that edge's shift.", "The formation energies and levels are from single points in our DFT code with r²SCAN, at the same k-point, on the structures that VASP relaxed: the perfect cell's and the defect's at charges of +1, 0 and −1. The elements' energies are our DFT code's too, as the chemical potentials are. The structures, the spins, the orbitals that decide which states count and the changes in the larger supercell are VASP's. So are r²SCAN's own gap and band edges above.", "With r²SCAN, VASP also relaxed the states that are stable or nearly so in a larger supercell, of 152 atoms whose images lie 12.5 Å apart, and corrected them likewise. That changed their energies by −0.02 eV at +1, −0.01 eV at 0 and −0.19 eV at −1. The results include those changes, while the structures and any other state's energy are the first cell's. Counting from the valence-band top, the first cell alone gave (+1/−1) at 8.91 eV.", "The level (+1/−1) takes more than one electron at once (negative U), and there the charge 0 lies 0.68 eV higher.", "At a charge of +1, it has 6 F at 1.70 Å, where Al had 6 F at 1.80 Å. At a charge of −1, it has 6 F at 1.95 to 2.24 Å, where Al had 6 F at 1.80 Å.", "F₂ is taken as no richer than at 1000 K and 1 bar, and all else is at 0 K. With the Fermi level less than 5.57 eV above the valence-band top its energy is below zero, so it would form until it had pushed the Fermi level back.", "Only the nearest neighbours are listed, so longer bonds may be left out. HSE06 often makes so wide a gap too narrow, by a few tenths of an eV or, in the widest, by over 2 eV, so levels may lie further from one edge or both than is given, and one just inside the true gap may be missed. The edges' error also passes into the formation energies of charged states, and of those with a shallow or localised carrier."]}, "run_times": {"this_property": ["Our DFT code, r²SCAN single point, 5 runs: from 4 s (8 atoms, 5×5×5 k-mesh) to 49 s (64 atoms, 1 k-point, spin-polarised) on 4 vCPUs, summing to 2.0 min.", "Our DFT code, HSE06 single point with band energies (8 atoms, 4×4×4 k-mesh, bands at 1 k-point): 8 s on 16 vCPUs (AMD EPYC).", "Our DFT code, r²SCAN single point with band energies (8 atoms, 6×6×6 k-mesh, bands at 4 k-points): 4 s on 4 vCPUs (AMD EPYC).", "Our DFT code, r²SCAN DFPT Γ-point phonons, permittivity and Born charges with their ground state (8 atoms, 5×5×5 k-mesh, 5×5×5 k-mesh for the density and further k-points of its own for the field's response): 8 s on 16 vCPUs (AMD EPYC).", "pydefect, finite-size charge corrections, 10 runs: 2 to 3 s each on 4 vCPUs, summing to 21 s.", "Its runs, timed or not, include those on the perfect crystal, and any on an element, but not those behind its hull of competing phases."]}}